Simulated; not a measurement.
{"material": "amorphous SiO₂/largely crystalline HfO₂ with an oxide layer of Mg, at 10.9×10¹⁴ cations/cm²", "family": "thinner and thicker dipole layers between amorphous silica and largely crystalline hafnia", "design": {"dopant": "Mg", "codopant": null, "share": 50, "cations": 12}, "added_cations_1e14_per_cm2": {"Mg": 10.88}, "method": "Learned potentials made this structure. NEP89 quenched the two films, and PET-MAD relaxed them, and then, with every mass set to 25 u, melted the middle of the stack at 5000 K, held it at 3200 K for 4.5 ps, cooled it to 1400 K in 9 ps and then to 100 K, and relaxed it. r²SCAN at 500 eV (PAW, Γ point, dipole correction) then relaxed it for up to 12 steps, towards 0.12 eV/Å. Atoms tagged 0 stayed where the potentials put them, and those tagged 2 moved as one body. The undoped stacks' and crystalline oxides' values were calculated beforehand in the DFT code, with the same PAW files. A threshold shift is the vacuum step of a blank, which is the same stack with a layer of HfO₂, less this stack's. The blank's layer has as many cations as this one. What HSE06 adds to the blank is taken from a blank with eight. No cell was tested for whether bonds still join the silica to the hafnia.", "check_against_measurements": "At this dose the method failed its check. With La, Al and Y, mean shifts from the blank were 0.37 V off, where predicting no shift gives 0.29, though the three came out in the measured order. From the stack with no layer, which wasn't the check's zero, they were 0.20 V off. The measured values were interpolated or scaled from other doses, and the other elements and quantities are unchecked at this one. Measured with Mg alone, in other stacks: −0.2 V (Ritzenthaler et al., ICICDT 2015) and −0.5 V (Sato et al., VLSI Symposium 2008), both at unknown doses.", "limits": "There is no silicon channel, gate metal or fixed charge, and the layer was put at the interface by hand. The potentials have no explicit long-range electrostatics. PET-MAD's energies favour large dipoles more than r²SCAN's do, so it probably exaggerates differences between layers. The slab's free faces can set its gap. The melt's height is fixed by an assumed volume for each oxide, which the added thickness mostly repeats.", "note": "This is one small glass. Its step scatters from glass to glass by 0.6 to 1.2 V, depending on the layer, so only the mean of many is a prediction. A state's shares are as the DFT code divides it among the atoms, and another division would give other shares.", "zero_of_the_shifts": "The blank only adds HfO₂ to HfO₂, which should shift nothing, yet its vacuum step lies 0.41 ± 0.05 V from that of the stack with no layer, for an unknown cause. So the zero of these shifts is unsure by about that much, and those from the blank were mostly more negative than the measured ones.", "threshold_shift_of_all_cells_V": {"mean": -0.498, "standard_error": 0.091, "cells": 128, "mean_from_the_stack_with_no_layer": -0.088}, "r2SCAN": {"vacuum_step_hafnia_less_silica_eV": -2.117, "slab_gap_eV": 3.269, "highest_filled_state_shares": {"Si": 0.03, "O": 0.94, "Hf": 0.0, "Mg": 0.02}, "lowest_empty_state_shares": {"Si": 0.0, "O": 0.43, "Hf": 0.57, "Mg": 0.0}, "threshold_shift_V": 0.32, "largest_force_left_eV_per_angstrom": 0.111, "dopants": {"Mg": {"effective_coordination_number": 3.97, "oxygen_bond_angstrom": 2.019, "share_of_its_oxygens_on_Si": 0.83, "share_of_its_oxygens_on_Hf": 0.37}}, "Si_O_Si_bridges": 32, "oxygens_on_one_Si": 32, "O_O_bonds": 0}, "structure_from_the_learned_potentials": {"cell_angstrom": [10.5, 10.5, 29.0], "elements": "Si O Si O O O O Si Si Si O Si Si O O O O O Si O O O Si Si O O Si O O Si Si O Si O O O O O Si O O Si O O O O O Si Si O O O O Si Si O O O O O O Si Si O O O O Si O Si O O O Hf Hf O Hf Hf O Hf Hf O O O O O O O O O Hf Hf Hf O O O O O O O Hf Hf Hf Hf O O O O Hf O O O Hf O O Hf O O O O O Hf O O O O O Hf O O O O Hf O Hf Hf Hf Hf O O O O O Hf O O O Mg Mg Mg Mg Mg Mg O O O O O Mg Mg Mg O O O O Mg Mg Mg", "tags": "111110010000110110011101010101100001001110000101001011000001110010111011222111211211211111222111121211121212111112122212112122121112111112111221111111111111111111111111", "positions_angstrom": [[6.716, 5.515, 9.638], [10.114, 1.28, 12.03], [1.84, 4.937, 15.087], [3.317, 0.944, 16.864], [7.424, 1.134, 9.713], [4.228, 0.771, 5.978], [3.615, 0.023, 8.333], [1.593, 3.921, 10.646], [8.544, 1.323, 6.094], [1.654, 8.799, 6.599], [7.317, 7.693, 6.076], [6.32, 3.353, 6.131], [0.833, 8.24, 12.596], [7.053, 3.899, 9.618], [10.498, 6.438, 8.52], [7.444, 6.085, 10.946], [0.248, 4.516, 11.212], [3.289, 8.769, 6.43], [4.272, 9.977, 6.948], [5.411, 7.954, 12.777], [2.99, 9.24, 15.3], [7.745, 6.23, 15.898], [1.027, 1.058, 5.81], [6.348, 2.471, 9.213], [3.034, 5.487, 7.995], [5.007, 2.148, 9.916], [7.544, 6.204, 6.718], [2.019, 0.924, 14.383], [8.376, 9.32, 7.959], [4.318, 3.858, 13.837], [8.762, 2.571, 14.165], [3.107, 3.1, 7.105], [0.102, 6.146, 6.94], [7.594, 2.522, 5.546], [7.888, 10.376, 5.679], [2.108, 2.644, 11.53], [9.104, 5.886, 6.411], [1.35, 9.315, 8.14], [2.284, 0.165, 15.812], [9.667, 10.308, 9.978], [4.958, 3.18, 15.196], [2.081, 4.222, 7.64], [1.308, 1.248, 7.415], [0.946, 4.78, 6.632], [2.177, 1.953, 5.032], [2.803, 4.073, 17.726], [8.712, 1.345, 7.739], [5.695, 9.581, 12.793], [7.343, 9.203, 6.679], [6.665, 4.953, 6.138], [4.805, 5.32, 13.298], [1.139, 9.95, 5.552], [4.345, 10.359, 12.193], [3.511, 5.928, 9.516], [8.544, 0.18, 8.863], [5.803, 9.532, 7.07], [6.145, 2.661, 7.609], [0.892, 7.412, 6.29], [7.179, 6.339, 8.297], [7.597, 2.196, 13.147], [1.487, 3.618, 9.028], [0.368, 0.34, 10.997], [2.012, 0.276, 8.527], [4.918, 3.121, 5.294], [2.894, 4.977, 10.718], [10.025, 1.533, 5.45], [1.594, 0.732, 9.985], [8.567, 7.576, 16.381], [5.112, 5.802, 9.733], [3.613, 2.255, 5.804], [2.974, 7.364, 10.013], [7.074, 9.955, 12.103], [1.897, 9.641, 22.12], [8.903, 7.969, 23.25], [0.164, 5.533, 21.641], [8.755, 4.258, 17.815], [8.878, 2.654, 21.009], [9.433, 5.293, 14.851], [8.912, 4.543, 22.147], [3.786, 5.853, 17.637], [5.563, 7.914, 19.505], [7.154, 6.724, 23.378], [4.628, 2.684, 12.797], [7.148, 3.629, 20.606], [5.401, 1.577, 22.824], [1.812, 2.072, 19.115], [9.022, 9.938, 18.459], [0.18, 6.46, 19.697], [7.11, 1.1, 17.006], [3.594, 1.057, 20.808], [3.644, 0.242, 22.657], [7.145, 0.241, 22.668], [5.4, 7.978, 23.243], [3.833, 8.887, 19.844], [3.663, 3.633, 20.637], [2.924, 6.024, 15.673], [0.865, 9.954, 16.346], [3.656, 9.164, 23.96], [0.184, 8.665, 14.026], [8.904, 1.573, 22.84], [0.282, 0.423, 18.877], [1.567, 7.769, 15.526], [3.839, 0.257, 18.852], [3.664, 5.536, 21.64], [3.582, 6.266, 19.618], [1.902, 1.577, 22.822], [0.745, 4.37, 16.172], [1.892, 7.07, 21.443], [7.135, 5.478, 17.819], [0.26, 9.048, 20.016], [8.689, 1.896, 19.071], [1.184, 9.696, 11.848], [1.959, 2.649, 21.081], [5.414, 4.55, 22.137], [0.874, 5.961, 14.271], [0.143, 0.239, 22.667], [5.394, 7.069, 21.437], [3.653, 6.722, 23.38], [10.055, 3.475, 13.792], [0.149, 9.159, 23.968], [7.115, 1.116, 20.858], [7.215, 0.341, 18.949], [7.143, 9.162, 23.968], [5.476, 7.035, 17.692], [1.913, 4.547, 22.138], [0.154, 6.718, 23.387], [6.997, 6.172, 19.719], [7.168, 5.534, 21.64], [0.203, 3.724, 20.32], [5.56, 9.759, 18.132], [0.089, 1.986, 17.366], [5.402, 9.642, 22.108], [8.638, 2.384, 16.994], [7.217, 8.962, 19.976], [0.906, 3.646, 18.159], [9.102, 8.052, 19.673], [5.401, 2.635, 20.99], [1.9, 7.973, 23.248], [5.433, 4.495, 17.623], [5.27, 1.805, 18.996], [0.099, 1.159, 20.828], [8.906, 7.066, 21.442], [8.897, 9.637, 22.122], [1.942, 7.958, 19.517], [8.165, 3.605, 15.342], [2.174, 7.378, 17.577], [0.109, 7.413, 11.451], [6.374, 9.918, 16.127], [1.151, 2.422, 13.206], [3.798, 6.809, 12.247], [8.067, 0.987, 11.682], [5.826, 1.728, 13.981], [1.028, 7.546, 9.649], [10.095, 7.141, 16.064], [9.169, 1.322, 15.129], [2.616, 3.874, 14.15], [8.54, 5.949, 13.317], [8.125, 8.991, 15.808], [9.385, 5.82, 11.458], [4.482, 2.816, 17.109], [3.892, 1.694, 11.334], [2.345, 7.843, 13.118], [1.999, 9.949, 18.676], [8.337, 7.348, 17.96], [5.737, 10.275, 14.35], [9.75, 9.99, 15.158], [6.635, 6.343, 12.773], [2.882, 9.861, 13.318]]}, "structure_after_r2SCAN": {"cell_angstrom": [10.5, 10.5, 29.0], "elements": "Si O Si O O O O Si Si Si O Si Si O O O O O Si O O O Si Si O O Si O O Si Si O Si O O O O O Si O O Si O O O O O Si Si O O O O Si Si O O O O O O Si Si O O O O Si O Si O O O Hf Hf O Hf Hf O Hf Hf O O O O O O O O O Hf Hf Hf O O O O O O O Hf Hf Hf Hf O O O O Hf O O O Hf O O Hf O O O O O Hf O O O O O Hf O O O O Hf O Hf Hf Hf Hf O O O O O Hf O O O Mg Mg Mg Mg Mg Mg O O O O O Mg Mg Mg O O O O Mg Mg Mg", "tags": "111110010000110110011101010101100001001110000101001011000001110010111011222111211211211111222111121211121212111112122212112122121112111112111221111111111111111111111111", "positions_angstrom": [[6.689, 5.521, 9.624], [9.936, 1.457, 11.925], [1.533, 5.196, 14.986], [2.88, 1.255, 16.821], [7.396, 1.135, 9.683], [4.228, 0.771, 5.978], [3.615, 0.023, 8.333], [1.479, 3.969, 10.588], [8.544, 1.323, 6.094], [1.654, 8.799, 6.599], [7.317, 7.693, 6.076], [6.32, 3.353, 6.131], [0.647, 8.453, 12.583], [7.053, 3.914, 9.616], [10.498, 6.438, 8.52], [7.372, 6.134, 10.934], [0.191, 4.663, 11.188], [3.289, 8.769, 6.43], [4.272, 9.977, 6.948], [5.236, 8.161, 12.739], [2.621, 9.522, 15.322], [7.36, 6.538, 15.793], [1.027, 1.058, 5.81], [6.335, 2.492, 9.208], [3.034, 5.487, 7.995], [5.006, 2.186, 9.944], [7.544, 6.204, 6.718], [1.704, 1.188, 14.315], [8.376, 9.32, 7.959], [4.038, 4.095, 13.753], [8.447, 2.844, 14.072], [3.107, 3.1, 7.105], [0.102, 6.146, 6.94], [7.594, 2.522, 5.546], [7.888, 10.376, 5.679], [1.892, 2.668, 11.488], [9.104, 5.886, 6.411], [1.35, 9.315, 8.14], [1.884, 0.454, 15.755], [9.687, 10.341, 9.948], [4.655, 3.442, 15.136], [2.081, 4.222, 7.64], [1.308, 1.248, 7.415], [0.946, 4.78, 6.632], [2.177, 1.953, 5.032], [2.423, 4.336, 17.682], [8.712, 1.345, 7.739], [5.486, 9.789, 12.756], [7.343, 9.203, 6.679], [6.665, 4.953, 6.138], [4.556, 5.546, 13.222], [1.139, 9.95, 5.552], [4.142, 10.514, 12.096], [3.489, 5.896, 9.534], [8.544, 0.18, 8.863], [5.803, 9.532, 7.07], [6.145, 2.661, 7.609], [0.892, 7.412, 6.29], [7.179, 6.339, 8.297], [7.33, 2.442, 13.016], [1.394, 3.618, 8.986], [0.303, 0.516, 10.965], [2.012, 0.276, 8.527], [4.918, 3.121, 5.294], [2.861, 4.882, 10.652], [10.025, 1.533, 5.45], [1.587, 0.764, 9.969], [8.196, 7.876, 16.27], [5.087, 5.797, 9.713], [3.613, 2.255, 5.804], [2.927, 7.312, 10.119], [6.924, 10.157, 12.194], [1.432, 9.982, 22.029], [8.438, 8.31, 23.159], [-0.301, 5.874, 21.551], [8.337, 4.596, 17.64], [8.411, 2.99, 20.906], [9.109, 5.552, 14.86], [8.448, 4.884, 22.056], [3.387, 6.118, 17.577], [5.112, 8.248, 19.408], [6.689, 7.065, 23.287], [4.353, 2.899, 12.741], [6.682, 3.977, 20.523], [4.937, 1.918, 22.734], [1.379, 2.35, 19.041], [8.562, 10.298, 18.407], [-0.288, 6.79, 19.62], [6.646, 1.412, 16.907], [3.132, 1.389, 20.728], [3.18, 0.582, 22.566], [6.681, 0.582, 22.578], [4.936, 8.318, 23.153], [3.377, 9.208, 19.776], [3.199, 3.963, 20.566], [2.599, 6.274, 15.615], [0.447, 10.283, 16.262], [3.191, 9.504, 23.869], [-0.107, 8.883, 13.96], [8.439, 1.914, 22.749], [-0.143, 0.717, 18.786], [1.228, 8.02, 15.466], [3.372, 0.574, 18.779], [3.199, 5.877, 21.549], [3.148, 6.584, 19.548], [1.438, 1.918, 22.731], [0.431, 4.624, 16.075], [1.428, 7.411, 21.352], [6.721, 5.824, 17.715], [-0.192, 9.368, 19.928], [8.173, 2.275, 18.97], [1.058, 9.913, 11.911], [1.498, 2.981, 20.998], [4.949, 4.891, 22.046], [0.547, 6.226, 14.212], [-0.322, 0.58, 22.576], [4.93, 7.41, 21.347], [3.189, 7.063, 23.29], [9.761, 3.719, 13.736], [-0.316, 9.5, 23.878], [6.662, 1.466, 20.783], [6.739, 0.693, 18.873], [6.678, 9.503, 23.878], [5.045, 7.35, 17.597], [1.448, 4.888, 22.048], [-0.311, 7.059, 23.296], [6.58, 6.525, 19.623], [6.704, 5.874, 21.549], [-0.246, 4.05, 20.212], [5.107, 10.071, 18.064], [-0.365, 2.292, 17.309], [4.938, 9.983, 22.017], [8.195, 2.678, 16.889], [6.752, 9.31, 19.908], [0.508, 3.927, 18.057], [8.631, 8.396, 19.584], [4.942, 2.975, 20.911], [1.435, 8.314, 23.158], [5.047, 4.794, 17.578], [4.836, 2.115, 18.93], [-0.376, 1.482, 20.732], [8.442, 7.407, 21.351], [8.432, 9.978, 22.032], [1.491, 8.264, 19.421], [7.791, 3.877, 15.208], [1.747, 7.624, 17.511], [0.008, 7.593, 11.412], [5.989, 10.179, 16.072], [0.855, 2.658, 13.124], [3.605, 7.09, 12.212], [7.902, 1.164, 11.646], [5.569, 1.974, 13.917], [0.985, 7.583, 9.643], [9.726, 7.414, 16.008], [8.781, 1.594, 15.064], [2.327, 4.144, 14.053], [8.349, 6.226, 13.287], [7.768, 9.293, 15.697], [9.308, 5.962, 11.484], [4.14, 3.093, 17.032], [3.729, 1.847, 11.258], [2.133, 8.059, 13.178], [1.555, 10.221, 18.575], [7.91, 7.7, 17.851], [5.375, 10.517, 14.295], [9.394, 10.26, 14.992], [6.447, 6.538, 12.681], [2.703, 10.125, 13.33]]}, "run_times": ["melt and quench of 2 cells with the learned potential PET-MAD, 64 runs (168 atoms): 2,048 to 5,435 s each on 4 vCPUs (AMD EPYC, Intel Xeon).", "r²SCAN relaxation, 128 runs (168 atoms): 111 to 1,016 s each on 16 vCPUs (AMD EPYC, Intel Xeon).", "HSE06 single point, 4 runs (168 atoms): 385 to 671 s each on 16 vCPUs (AMD EPYC, Intel Xeon)."]}